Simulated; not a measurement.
{"formula": "Sb", "space_group": "R-3m", "property": "sound speeds, the Debye temperature, and rough estimates of the thermal conductivity", "method": {"name": "Christoffel's equation for sound, starting from the crystal as relaxed in BEEF-vdW", "program": "VASP 6.6.1", "run_in": "BEEF-vdW", "by_quantity": ["Debye temperature, longitudinal speed of sound, transverse speed of sound: BEEF-vdW, from the elastic constants"], "in_general": "The elastic constants, from strained cells in the ground state's own method, give the speeds and the Debye temperature. Cahill's model gives the conductivity of a glass, and Slack's formula a rough one for the crystal, with no scattering calculated and the anharmonicity guessed from Poisson's ratio. In our test on 51 measured crystals, with r²SCAN's elastic constants, Slack's was typically off by a factor of 2.6, either way. The ground state's own program gives the stresses. Our own scripts fit the elastic constants to them, and apply the published formulas."}, "structure": {"cell": {"a": 4.386, "c": 12.333}, "sites": [["Sb", "6c", 0, 0, 0.2285]], "relaxed_in": "BEEF-vdW", "starting_structure": "a measured one from the Crystallography Open Database"}, "values": {"longitudinal_sound_speed_of_a_polycrystal_in_km/s": 2.77, "shear_sound_speed_of_a_polycrystal_in_km/s": 1.64, "Debye_mean_of_the_sound_speeds_in_km/s": 1.68, "highest_sound_speed_in_any_direction_in_km/s": 3.71, "lowest_sound_speed_in_any_direction_in_km/s": 1.12, "acoustic_impedance_of_a_polycrystal_in_MRayl": 16.4, "Debye_temperature_from_the_elastic_constants_in_K": 154, "least_lattice_thermal_conductivity_at_300_K_by_Cahill's_model_in_W/(m_K)": 0.31, "lattice_thermal_conductivity_at_300_K_by_Slack's_formula_in_W/(m_K)": null}, "notes_on_the_results": {"notes": ["Sound, from the elastic constants by VASP's BEEF-vdW: in a polycrystal 2.77 km/s lengthwise and 1.64 in shear, from a bulk modulus of 24.3 GPa, a shear modulus of 15.8 GPa and a density of 5.90 g/cm³. Its acoustic impedance is 16.4 MRayl.", "The three waves' speeds in km/s are 3.51, 2.41 and 1.27 along a; 1.76, 1.76 and 1.76 along c. Over all directions they range from 1.12 to 3.71.", "Debye temperature: 154 K, from a mean speed of 1.68 km/s, which is over the single crystal's directions and weights the slowest waves most.", "Cahill's model gives 0.31 W/(m K) at 300 K for the conductivity that its lattice would have as a glass, which is roughly the least that it could have.", "In BEEF-vdW it is a metal, whose electrons carry and scatter heat, so Slack's estimate is left out."]}, "run_times": {"this_calculation": ["The learned potential PET-OMat, finite-difference Hessian to precondition DFT's relaxation, 4 runs (2 atoms): 8 to 9 s each on 4 vCPUs (Intel Xeon), summing to 33 s.", "VASP, BEEF-vdW relaxation in a fixed cell for the elastic constants, 4 runs (2 atoms, 19×19×19 k-mesh): from 6.4 min (3 steps) to 15 min (4 steps) on 16 vCPUs, summing to 40 min.", "Together these used 11 vCPU-hours."]}}